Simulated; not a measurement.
{"series": "Hyperfine couplings: single H atoms in oxygen vacancies in amorphous Ga₂O₃", "what_changes": "the site", "about": "These values are gathered from the members' own records, and the series may have further members that aren't given here. A pair of members is compared in the methods that have both. The methods disagree on it if two put it in opposite orders, each by more than any stated margin, and it's otherwise too close to tell if one is within that margin. Signs are counted likewise. A percentage is null where the mean size is within the margin. Agreement between methods doesn't show that they're right.", "quantities": [{"quantity": "the standard deviation of the whole ESR pattern at charge 0 (with one electron trapped on metals), in mT", "methods_and_checks": ["Plane-wave PAW DFT in VASP 6.6.1, with the potentials In_d, Ga_d_GW, Zn, O and H, at 450 eV, in a periodic amorphous cell of about 72 metal atoms, made self-consistent at the one k-point (¼, ¼, ¼). Each run begins with a rough one in PBEsol, which in a charged cell gives a BRMIX warning, as it starts from neutral atoms. Every run is a single point at a structure that r²SCAN relaxed in our DFT code, in a cell that a learned potential had quenched. A defect's structure is a minimum from a search about one site. It needn't be the lowest there, nor its charge the stable one. The cell has one defect for about 100 O, and a uniform background cancels any charge. Its O are matched to the perfect film's by the least movement, which also names any vacant site, and a distance from the defect is from the nearest of that site and its H. r²SCAN and LAK are meta-GGAs, and HSE06 is a screened hybrid. A hyperfine coupling, as ESR or ENDOR sees it, is between the cell's one unpaired electron and a nucleus, with the atoms at rest, scalar relativity and no spin–orbit coupling. It has an isotropic (Fermi contact) part and a dipolar one, and its principal values include both. The core's polarisation is included for O, and left out for the metals. The nuclear g-factors are 5.586 for ¹H, −0.758 for ¹⁷O, 1.231 for ¹¹⁵In, 1.344 for ⁶⁹Ga and 0.350 for ⁶⁷Zn, from PySCF's table. An atom's spin is that within its own sphere, so the atoms' spins add up to less than one, and H's small sphere holds only about 37% of a neutral H atom's. The spread is the share of the atoms over which the spin lies, by the participation ratio of their spins' sizes. The pattern's standard deviation is that in field of all the ESR lines together, resolved splittings included, from the couplings of all the cell's In, Ga and H, taken as those isotopes, over all directions, at a g of 2 and in a much greater field. It isn't one line's width, and where one nucleus gives most of it, ESR may see separate lines. In, Ga and Zn count as bonded to O within 2.65, 2.35 and 2.5 Å, and to H within 2.45, 2.2 and 2.25, and H to O within 1.3. Such a form is almost never the stable one, and many sites have none. Of about 2,100, 99% lay over the mean of the two neighbouring charges in HSE06, and a neutral H atom by 1.7 to 3.2 eV. In eight small radicals in r²SCAN, each element's largest principal values were on average within 3% of those of PySCF with all electrons. In another, whose spin lies in a p orbital of O, r²SCAN's isotropic part there was 50% too large, and HSE06's 4%. At a Zn with spin in its d shell, the core's term that is left out can exceed the isotropic coupling. In six defects' cells in r²SCAN, four k-points moved the largest isotropic coupling by at most 3%, though in three the gap closed, so a larger cell, which wasn't tried, might not hold the electron so. LAK's and HSE06's values are at r²SCAN's structure, and would differ at their own. No second code has repeated a film. Against the largest principal values at ten nuclei, of interstitial Zn in ZnSe, H in CaF₂, muonium in MgO and the radicals ZnH, GaO and InO, HSE06's median miss was 5%, with eight within 30%, which passes our bars of 15% and three quarters. r²SCAN's was 5%, and LAK's 6%. But the only Ga and In among them, in GaO and InO, were 46 and 68% too small in HSE06, 30 and 44% in r²SCAN, and 10 and 12% in LAK. We found no measured coupling of a vacancy, or in a film."], "members": [{"member": "cell 1, site 108", "note": "Its form lies over another that a wider search found at its site.", "r²SCAN": 109.0, "LAK": 110.0, "HSE06": 110.2}, {"member": "cell 1, site 108, from a later search", "r²SCAN": 181.0, "LAK": 184.0, "HSE06": 184.5}, {"member": "cell 1, site 178", "note": "Its form lies over another that a wider search found at its site.", "r²SCAN": 73.6, "LAK": 73.2, "HSE06": 73.0}, {"member": "cell 1, site 80", "note": "Its form lies over another that a wider search found at its site."}, {"member": "cell 1, site 80, from a later search"}, {"member": "cell 2, site 114", "note": "Its form lies over another that a wider search found at its site.", "r²SCAN": 61.2, "LAK": 63.6, "HSE06": 61.5}, {"member": "cell 2, site 148", "note": "Its form lies over another that a wider search found at its site.", "r²SCAN": 87.4, "LAK": 89.2, "HSE06": 88.7}, {"member": "cell 2, site 148, from a later search", "r²SCAN": 99.5, "LAK": 102.3, "HSE06": 100.4}, {"member": "cell 2, site 154", "note": "Its form lies over another that a wider search found at its site."}, {"member": "cell 3, site 104"}, {"member": "cell 3, site 144", "note": "Its form is shallow in r²SCAN, and may ionise in a larger cell.", "r²SCAN": 175.8, "LAK": 189.4, "HSE06": 191.5}, {"member": "cell 3, site 165", "note": "Its form lies over another that a wider search found at its site.", "r²SCAN": 64.6, "LAK": 64.9, "HSE06": 65.9}, {"member": "cell 3, site 165, from a later search", "r²SCAN": 91.1, "LAK": 92.5, "HSE06": 93.4}, {"member": "cell 4, site 104", "r²SCAN": 103.7, "LAK": 107.9, "HSE06": 103.7}, {"member": "cell 4, site 179", "note": "Its form lies over another that a wider search found at its site.", "r²SCAN": 99.7, "LAK": 101.1, "HSE06": 99.6}, {"member": "cell 4, site 179, from a later search", "note": "Its form lies over another that a wider search found at its site.", "r²SCAN": 193.9, "LAK": 199.0, "HSE06": 197.9}, {"member": "cell 4, site 93", "note": "Its form is shallow in r²SCAN, and may ionise in a larger cell.", "r²SCAN": 88.4, "LAK": 90.4, "HSE06": 90.3}, {"member": "cell 5, site 112", "r²SCAN": 159.6, "LAK": 168.0, "HSE06": 161.4}, {"member": "cell 5, site 136"}, {"member": "cell 5, site 165", "r²SCAN": 140.8, "LAK": 145.4, "HSE06": 142.4}, {"member": "cell 6, site 112", "note": "Its form lies over another that a wider search found at its site.", "r²SCAN": 85.2, "LAK": 86.0, "HSE06": 85.7}, {"member": "cell 6, site 126"}, {"member": "cell 6, site 144", "note": "Its form lies over another that a wider search found at its site.", "r²SCAN": 40.1, "LAK": 40.8, "HSE06": 41.4}, {"member": "cell 6, site 144, from a later search", "r²SCAN": 150.4, "LAK": 156.3, "HSE06": 154.3}, {"member": "cell 7, site 131"}, {"member": "cell 7, site 166"}, {"member": "cell 7, site 179", "r²SCAN": 93.3, "LAK": 97.0, "HSE06": 94.7}, {"member": "cell 8, site 129", "note": "Its form lies over another that a wider search found at its site.", "r²SCAN": 105.6, "LAK": 108.0, "HSE06": 106.7}, {"member": "cell 8, site 156", "note": "Its form is shallow in r²SCAN, and may ionise in a larger cell.", "r²SCAN": 110.9, "LAK": 114.6, "HSE06": 117.4}]}, {"quantity": "⁶⁹Ga's isotropic coupling at the metal with the most spin at charge 0 (with one electron trapped on metals), in MHz", "methods_and_checks": ["Plane-wave PAW DFT in VASP 6.6.1, with the potentials In_d, Ga_d_GW, Zn, O and H, at 450 eV, in a periodic amorphous cell of about 72 metal atoms, made self-consistent at the one k-point (¼, ¼, ¼). Each run begins with a rough one in PBEsol, which in a charged cell gives a BRMIX warning, as it starts from neutral atoms. Every run is a single point at a structure that r²SCAN relaxed in our DFT code, in a cell that a learned potential had quenched. A defect's structure is a minimum from a search about one site. It needn't be the lowest there, nor its charge the stable one. The cell has one defect for about 100 O, and a uniform background cancels any charge. Its O are matched to the perfect film's by the least movement, which also names any vacant site, and a distance from the defect is from the nearest of that site and its H. r²SCAN and LAK are meta-GGAs, and HSE06 is a screened hybrid. A hyperfine coupling, as ESR or ENDOR sees it, is between the cell's one unpaired electron and a nucleus, with the atoms at rest, scalar relativity and no spin–orbit coupling. It has an isotropic (Fermi contact) part and a dipolar one, and its principal values include both. The core's polarisation is included for O, and left out for the metals. The nuclear g-factors are 5.586 for ¹H, −0.758 for ¹⁷O, 1.231 for ¹¹⁵In, 1.344 for ⁶⁹Ga and 0.350 for ⁶⁷Zn, from PySCF's table. An atom's spin is that within its own sphere, so the atoms' spins add up to less than one, and H's small sphere holds only about 37% of a neutral H atom's. The spread is the share of the atoms over which the spin lies, by the participation ratio of their spins' sizes. The pattern's standard deviation is that in field of all the ESR lines together, resolved splittings included, from the couplings of all the cell's In, Ga and H, taken as those isotopes, over all directions, at a g of 2 and in a much greater field. It isn't one line's width, and where one nucleus gives most of it, ESR may see separate lines. In, Ga and Zn count as bonded to O within 2.65, 2.35 and 2.5 Å, and to H within 2.45, 2.2 and 2.25, and H to O within 1.3. Such a form is almost never the stable one, and many sites have none. Of about 2,100, 99% lay over the mean of the two neighbouring charges in HSE06, and a neutral H atom by 1.7 to 3.2 eV. In eight small radicals in r²SCAN, each element's largest principal values were on average within 3% of those of PySCF with all electrons. In another, whose spin lies in a p orbital of O, r²SCAN's isotropic part there was 50% too large, and HSE06's 4%. At a Zn with spin in its d shell, the core's term that is left out can exceed the isotropic coupling. In six defects' cells in r²SCAN, four k-points moved the largest isotropic coupling by at most 3%, though in three the gap closed, so a larger cell, which wasn't tried, might not hold the electron so. LAK's and HSE06's values are at r²SCAN's structure, and would differ at their own. No second code has repeated a film. Against the largest principal values at ten nuclei, of interstitial Zn in ZnSe, H in CaF₂, muonium in MgO and the radicals ZnH, GaO and InO, HSE06's median miss was 5%, with eight within 30%, which passes our bars of 15% and three quarters. r²SCAN's was 5%, and LAK's 6%. But the only Ga and In among them, in GaO and InO, were 46 and 68% too small in HSE06, 30 and 44% in r²SCAN, and 10 and 12% in LAK. We found no measured coupling of a vacancy, or in a film."], "members": [{"member": "cell 1, site 108, Ga 55 (4 O)", "note": "Its form lies over another that a wider search found at its site.", "r²SCAN": 2699.0, "LAK": 2729.0, "HSE06": 2735.0}, {"member": "cell 1, site 108, from a later search, Ga 56 (3 O)", "r²SCAN": 4530.0, "LAK": 4605.0, "HSE06": 4618.0}, {"note": "Its form lies over another that a wider search found at its site.", "r²SCAN": 1448.0, "LAK": 1478.0, "HSE06": 1442.0}, {"r²SCAN": 3416.0, "LAK": 3628.0, "HSE06": 3527.0}, {"member": "cell 1, site 80, Ga 18 (3 O and 1 H)", "note": "Its form lies over another that a wider search found at its site.", "r²SCAN": 4013.0, "LAK": 4256.0, "HSE06": 4112.0}, {"member": "cell 1, site 80, from a later search, Ga 45 (3 O)", "r²SCAN": 3701.0, "LAK": 3916.0, "HSE06": 3823.0}, {"note": "Its form lies over another that a wider search found at its site.", "r²SCAN": 1499.0, "LAK": 1568.0, "HSE06": 1512.0}, {"r²SCAN": 4874.0, "LAK": 5198.0, "HSE06": 5016.0}, {"member": "cell 2, site 148, Ga 35 (3 O)", "note": "Its form lies over another that a wider search found at its site.", "r²SCAN": 2158.0, "LAK": 2206.0, "HSE06": 2190.0}, {"member": "cell 2, site 148, from a later search, Ga 19 (4 O)", "r²SCAN": 2475.0, "LAK": 2549.0, "HSE06": 2502.0}, {"note": "Its form lies over another that a wider search found at its site.", "r²SCAN": 2925.0, "LAK": 2960.0, "HSE06": 2983.0}, {"r²SCAN": 2453.0, "LAK": 2517.0, "HSE06": 2528.0}, {"member": "cell 3, site 144, Ga 18 (4 O)", "note": "Its form is shallow in r²SCAN, and may ionise in a larger cell.", "r²SCAN": 4222.0, "LAK": 4550.0, "HSE06": 4627.0}, {"member": "cell 3, site 165, Ga 40 (3 O)", "note": "Its form lies over another that a wider search found at its site.", "r²SCAN": 1107.0, "LAK": 1141.0, "HSE06": 1143.0}, {"member": "cell 3, site 165, from a later search, Ga 4 (3 O)", "r²SCAN": 2003.0, "LAK": 2059.0, "HSE06": 2063.0}, {"r²SCAN": 2497.0, "LAK": 2622.0, "HSE06": 2502.0}, {"member": "cell 4, site 179, Ga 49 (3 O)", "note": "Its form lies over another that a wider search found at its site.", "r²SCAN": 2481.0, "LAK": 2517.0, "HSE06": 2479.0}, {"member": "cell 4, site 179, from a later search, Ga 66 (3 O)", "note": "Its form lies over another that a wider search found at its site.", "r²SCAN": 4853.0, "LAK": 4979.0, "HSE06": 4952.0}, {"member": "cell 4, site 93, Ga 41 (3 O and 1 H)", "note": "Its form is shallow in r²SCAN, and may ionise in a larger cell.", "r²SCAN": 1959.0, "LAK": 2034.0, "HSE06": 2010.0}, {"r²SCAN": 3974.0, "LAK": 4187.0, "HSE06": 4023.0}, {"r²SCAN": 1823.0, "LAK": 1857.0, "HSE06": 1845.0}, {"member": "cell 5, site 165, Ga 10 (3 O)", "r²SCAN": 3521.0, "LAK": 3636.0, "HSE06": 3562.0}, {"note": "Its form lies over another that a wider search found at its site.", "r²SCAN": 2056.0, "LAK": 2084.0, "HSE06": 2077.0}, {"r²SCAN": 4523.0, "LAK": 4836.0, "HSE06": 4727.0}, {"r²SCAN": 4263.0, "LAK": 4495.0, "HSE06": 4361.0}, {"member": "cell 6, site 144, Ga 8 (3 O)", "note": "Its form lies over another that a wider search found at its site.", "r²SCAN": 980.0, "LAK": 1002.0, "HSE06": 1015.0}, {"member": "cell 6, site 144, from a later search, Ga 17 (3 O)", "r²SCAN": 3753.0, "LAK": 3904.0, "HSE06": 3853.0}, {"r²SCAN": 2843.0, "LAK": 2960.0, "HSE06": 2867.0}, {"r²SCAN": 1254.0, "LAK": 1255.0, "HSE06": 1272.0}, {"member": "cell 7, site 179, Ga 36 (3 O)", "r²SCAN": 2298.0, "LAK": 2398.0, "HSE06": 2330.0}, {"note": "Its form lies over another that a wider search found at its site.", "r²SCAN": 2356.0, "LAK": 2434.0, "HSE06": 2387.0}, {"r²SCAN": 4237.0, "LAK": 4446.0, "HSE06": 4485.0}, {"member": "cell 8, site 156, Ga 14 (4 O)", "note": "Its form is shallow in r²SCAN, and may ionise in a larger cell.", "r²SCAN": 2743.0, "LAK": 2844.0, "HSE06": 2914.0}], "agreement": {"margin": 10.0, "all methods": {"on_each_member's_sign": {"agree": 33, "disagree": 0}, "on_each_pair's_order": {"agree": 514, "disagree": 8, "too_close_to_tell": 6}}, "LAK against r²SCAN": {"on_each_member's_sign": {"agree": 33, "disagree": 0}, "on_each_pair's_order": {"agree": 520, "disagree": 3, "too_close_to_tell": 5}, "mean_difference": 119.0, "mean_absolute_difference_as_percent_of_the_mean_size": 4.1, "mean_absolute_difference_in_changes_between_members_as_percent_of_their_mean_size": 7.8}, "HSE06 against r²SCAN": {"on_each_member's_sign": {"agree": 33, "disagree": 0}, "on_each_pair's_order": {"agree": 517, "disagree": 7, "too_close_to_tell": 4}, "mean_difference": 77.1, "mean_absolute_difference_as_percent_of_the_mean_size": 2.7, "mean_absolute_difference_in_changes_between_members_as_percent_of_their_mean_size": 6.1}}}, {"quantity": "¹H's isotropic coupling at an H that isn't a hydroxyl's at charge 0 (with one electron trapped on metals), in MHz", "methods_and_checks": ["Plane-wave PAW DFT in VASP 6.6.1, with the potentials In_d, Ga_d_GW, Zn, O and H, at 450 eV, in a periodic amorphous cell of about 72 metal atoms, made self-consistent at the one k-point (¼, ¼, ¼). Each run begins with a rough one in PBEsol, which in a charged cell gives a BRMIX warning, as it starts from neutral atoms. Every run is a single point at a structure that r²SCAN relaxed in our DFT code, in a cell that a learned potential had quenched. A defect's structure is a minimum from a search about one site. It needn't be the lowest there, nor its charge the stable one. The cell has one defect for about 100 O, and a uniform background cancels any charge. Its O are matched to the perfect film's by the least movement, which also names any vacant site, and a distance from the defect is from the nearest of that site and its H. r²SCAN and LAK are meta-GGAs, and HSE06 is a screened hybrid. A hyperfine coupling, as ESR or ENDOR sees it, is between the cell's one unpaired electron and a nucleus, with the atoms at rest, scalar relativity and no spin–orbit coupling. It has an isotropic (Fermi contact) part and a dipolar one, and its principal values include both. The core's polarisation is included for O, and left out for the metals. The nuclear g-factors are 5.586 for ¹H, −0.758 for ¹⁷O, 1.231 for ¹¹⁵In, 1.344 for ⁶⁹Ga and 0.350 for ⁶⁷Zn, from PySCF's table. An atom's spin is that within its own sphere, so the atoms' spins add up to less than one, and H's small sphere holds only about 37% of a neutral H atom's. The spread is the share of the atoms over which the spin lies, by the participation ratio of their spins' sizes. The pattern's standard deviation is that in field of all the ESR lines together, resolved splittings included, from the couplings of all the cell's In, Ga and H, taken as those isotopes, over all directions, at a g of 2 and in a much greater field. It isn't one line's width, and where one nucleus gives most of it, ESR may see separate lines. In, Ga and Zn count as bonded to O within 2.65, 2.35 and 2.5 Å, and to H within 2.45, 2.2 and 2.25, and H to O within 1.3. Such a form is almost never the stable one, and many sites have none. Of about 2,100, 99% lay over the mean of the two neighbouring charges in HSE06, and a neutral H atom by 1.7 to 3.2 eV. In eight small radicals in r²SCAN, each element's largest principal values were on average within 3% of those of PySCF with all electrons. In another, whose spin lies in a p orbital of O, r²SCAN's isotropic part there was 50% too large, and HSE06's 4%. At a Zn with spin in its d shell, the core's term that is left out can exceed the isotropic coupling. In six defects' cells in r²SCAN, four k-points moved the largest isotropic coupling by at most 3%, though in three the gap closed, so a larger cell, which wasn't tried, might not hold the electron so. LAK's and HSE06's values are at r²SCAN's structure, and would differ at their own. No second code has repeated a film. Against the largest principal values at ten nuclei, of interstitial Zn in ZnSe, H in CaF₂, muonium in MgO and the radicals ZnH, GaO and InO, HSE06's median miss was 5%, with eight within 30%, which passes our bars of 15% and three quarters. r²SCAN's was 5%, and LAK's 6%. But the only Ga and In among them, in GaO and InO, were 46 and 68% too small in HSE06, 30 and 44% in r²SCAN, and 10 and 12% in LAK. We found no measured coupling of a vacancy, or in a film."], "members": [{"member": "cell 1, site 108, H 179 (Ga)", "note": "Its form lies over another that a wider search found at its site.", "r²SCAN": 32.0, "LAK": 31.0, "HSE06": 25.0}, {"member": "cell 1, site 108, from a later search, H 179 (Ga2)", "r²SCAN": 12.0, "LAK": 11.0, "HSE06": 9.0}, {"note": "Its form lies over another that a wider search found at its site.", "r²SCAN": 119.0, "HSE06": 111.0}, {"r²SCAN": 15.0, "LAK": 14.0, "HSE06": 12.0}, {"member": "cell 1, site 80, H 179 (Ga2)", "note": "Its form lies over another that a wider search found at its site.", "r²SCAN": -2.0, "LAK": -23.0, "HSE06": -6.0}, {"member": "cell 1, site 80, from a later search, H 179 (Ga)", "r²SCAN": 14.0, "LAK": 9.0, "HSE06": 8.0}, {"note": "Its form lies over another that a wider search found at its site.", "r²SCAN": 311.0, "LAK": 295.0, "HSE06": 284.0}, {"r²SCAN": 42.0, "LAK": 39.0, "HSE06": 35.0}, {"member": "cell 2, site 148, H 179 (Ga2)", "note": "Its form lies over another that a wider search found at its site.", "r²SCAN": 3.0, "LAK": 2.0, "HSE06": 3.0}, {"member": "cell 2, site 148, from a later search, H 179 (Ga2)", "r²SCAN": 164.0, "LAK": 152.0, "HSE06": 152.0}, {"note": "Its form lies over another that a wider search found at its site.", "r²SCAN": 101.0, "LAK": 102.0, "HSE06": 88.0}, {"r²SCAN": 50.0, "LAK": 47.0, "HSE06": 44.0}, {"member": "cell 3, site 144, H 179 (Ga)", "note": "Its form is shallow in r²SCAN, and may ionise in a larger cell.", "r²SCAN": -35.0, "LAK": -59.0, "HSE06": -40.0}, {"member": "cell 3, site 165, H 179 (Ga2)", "note": "Its form lies over another that a wider search found at its site.", "r²SCAN": 0.0, "LAK": 0.0, "HSE06": 0.0}, {"member": "cell 3, site 165, from a later search, H 179 (Ga2)", "r²SCAN": 2.0, "LAK": 2.0, "HSE06": 1.0}, {"r²SCAN": 124.0, "LAK": 116.0}, {"member": "cell 4, site 179, H 179 (Ga2)", "note": "Its form lies over another that a wider search found at its site.", "r²SCAN": -1.0, "LAK": -2.0, "HSE06": -1.0}, {"member": "cell 4, site 179, from a later search, H 179 (Ga)", "note": "Its form lies over another that a wider search found at its site.", "r²SCAN": 20.0, "LAK": 23.0, "HSE06": 16.0}, {"member": "cell 4, site 93, H 179 (Ga3)", "note": "Its form is shallow in r²SCAN, and may ionise in a larger cell.", "r²SCAN": 89.0, "LAK": 71.0}, {"r²SCAN": 116.0, "LAK": 115.0, "HSE06": 101.0}, {"r²SCAN": 108.0, "LAK": 97.0, "HSE06": 101.0}, {"member": "cell 5, site 165, H 179 (Ga2)", "r²SCAN": 4.0, "LAK": 3.0, "HSE06": 3.0}, {"note": "Its form lies over another that a wider search found at its site.", "r²SCAN": 70.0, "LAK": 70.0, "HSE06": 61.0}, {"r²SCAN": 41.0, "LAK": 32.0, "HSE06": 33.0}, {"r²SCAN": 101.0, "LAK": 92.0, "HSE06": 93.0}, {"member": "cell 6, site 144, H 179 (Ga)", "note": "Its form lies over another that a wider search found at its site.", "r²SCAN": 319.0, "LAK": 303.0, "HSE06": 299.0}, {"member": "cell 6, site 144, from a later search, H 179 (Ga)", "r²SCAN": 5.0, "LAK": 4.0, "HSE06": 3.0}, {"r²SCAN": 103.0, "LAK": 91.0, "HSE06": 93.0}, {"r²SCAN": 147.0, "LAK": 127.0}, {"member": "cell 7, site 179, H 179 (Ga)", "r²SCAN": 19.0, "LAK": 16.0, "HSE06": 15.0}, {"note": "Its form lies over another that a wider search found at its site.", "r²SCAN": 111.0, "LAK": 92.0, "HSE06": 97.0}, {"r²SCAN": 5.0, "LAK": 5.0, "HSE06": 4.0}, {"member": "cell 8, site 156, H 179 (Ga2)", "note": "Its form is shallow in r²SCAN, and may ionise in a larger cell.", "r²SCAN": 13.0, "LAK": 11.0, "HSE06": 9.0}]}]}